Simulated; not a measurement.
{"formula": "CuCrV4O12", "space_group": "C2", "property": "band gap and magnetic moments under pressure", "method": {"name": "r²SCAN+U (U = 1 eV on Cr and 1 eV on V), from cells of slightly less and more volume with the shape and atoms relaxed, at 0 K", "program": "dft", "known_error": "In our tests of r²SCAN on nine mostly stiff crystals without moments, the gap's dE/d ln V was on average 1.0 eV from the measured one and its dE/dP 7 meV per GPa, though a soft crystal's error per GPa can be many times that, and those tests say nothing of a magnet's slopes."}, "notes": ["The remaining notes are on the crystal's structure and ground state.", "r²SCAN binds monovalent Cu in oxides too weakly against divalent Cu and the metal, by about 0.1 eV for each Cu atom in our test against measurement. So it makes Cu₂O unstable against CuO and Cu, though the real one is stable.", "In our tests on oxides, the gap in r²SCAN with a U missed measured ones by 0.5 eV on average, and was about as often too wide as too narrow.", "r²SCAN+U can choose the wrong magnetic order, or give one to a crystal that really has none."], "caution": "Some of these results are doubtful; see the notes after them.", "structure": {"cell": {"a": 9.846, "b": 8.798, "c": 5.788, "beta": 110.06}, "sites": [["Cu", "2a", 0, 0.0016, 0], ["Cr", "2b", 0, 0.1724, 0.5], ["V", "4c", 0.1987, 0.5019, 0.4851], ["V", "4c", 0.208, 0.6852, 0.0015], ["O", "4c", 0.1083, 0.1688, 0.8624], ["O", "4c", 0.1198, 0.0089, 0.4262], ["O", "4c", 0.1302, 0.5874, 0.195], ["O", "4c", 0.1377, 0.323, 0.4676], ["O", "4c", 0.1474, 0.6077, 0.6985], ["O", "4c", 0.1561, 0.8627, 0.9869]], "relaxed_in": "r²SCAN+U (U = 1 eV on Cr and 1 eV on V)", "starting_structure": "a calculated one from the Alexandria database"}, "values": {"gap_slope_with_pressure_meV_per_GPa": -14.1, "gap_slope_with_log_volume_eV": 1.03, "least_direct_gap_slope_with_log_volume_eV": 0.34, "log_moment_slope_with_log_volume": -0.13, "hydrostatic_bulk_modulus_GPa": 73.4}, "ground_state": {"method": "r²SCAN+U", "program": "dft", "energy_above_hull_meV_per_atom": 26, "band_gap_eV": 0.63, "magnetic_order": "ferromagnetic", "kind_of_order_is_decided_in_this_method": false}, "notes_on_the_results": {"notes": ["With 2% less and more volume (steps of 0.02 in ln V), and the shape and atoms relaxed, in the same magnetic order, the pressure changes by +1.53 and −1.41 GPa, which is a bulk modulus of 73.4 GPa. Each 1% of volume changes a by 0.24%, b by 0.41% and c by 0.30%, and the angles too.", "The r²SCAN+U gap changes by −22 meV when squeezed and by +19 meV when stretched, so dE/d ln V is 1.03 eV and dE/dP is −14.1 meV per GPa.", "The least direct gap changes by −6 meV when squeezed and by +7 meV when stretched, so its dE/d ln V is 0.34 eV and its dE/dP is −4.6 meV per GPa.", "The integral of the spin density's size, which is 0.19 μB per atom, changes by +0.28% when squeezed and by −0.26% when stretched, so d ln m/d ln V is −0.13. The net moment doesn't change.", "A slope of under 1 eV in the volume is within the method's error, so even its sign is unsure.", "The remaining notes are on the crystal's structure and ground state.", "The magnetic order is undecided, since the lowest states are too close to rank with confidence.", "The gap depends on the order: in r²SCAN+U and on the same k-points, another state, with opposed spins and no net moment, has a gap that is 0.11 eV wider."]}, "run_times": {"this_property": ["r²SCAN+U relaxation in a fixed cell, 9 runs (18 atoms, 168 k-points, spin-polarised): from 49 s (2 steps) to 1.8 min (6 steps) on 16 vCPUs (AMD EPYC), summing to 11 min.", "r²SCAN+U single point with band energies, 3 runs (18 atoms, 168 k-points, spin-polarised): from 33 s (bands at 48 k-points) to 37 s (bands at 62 k-points) on 16 vCPUs (AMD EPYC), summing to 1.8 min.", "Together these used 3.3 vCPU-hours."]}}